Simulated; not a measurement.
{"formula": "CsLaTe2", "space_group": "P6_3/mmc", "property": "relaxed structure and formation energy", "method": {"name": "r²SCAN+rVV10", "program": "dft"}, "notes": ["A learned potential took the relaxation's first steps, and DFT finished it. No distortion of lower symmetry was looked for, except any that an order of spins or orbitals brings, so the crystal may be unstable against one.", "The values with spin–orbit coupling rest on a further run, with no atom moved. All the others leave it out.", "The hull is built from a list of measured and predicted phases of these elements, in the same method. Most of those were relaxed by a learned potential and then loosely by DFT, which in a few left the potential's cell as it was.", "The formation energy is relative to bcc Cs, double hcp La and trigonal Te.", "The gap in r²SCAN+rVV10 is typically 20 to 30% too narrow, by our tests.", "With spin–orbit coupling a gap in r²SCAN+rVV10 is usually too narrow, so it needn't be nearer the real one than the gap without."], "caution": "Some of these results are doubtful; see the notes after them.", "values": {"formation_energy_eV_per_atom": -1.76, "energy_above_hull_meV_per_atom": 0, "cohesive_energy_eV_per_atom": 4.26, "band_gap_eV": 1.95, "gap_is_direct": false, "least_direct_gap_eV": 2.34, "density_g_per_cm3": 5.12, "volume_Å3_per_atom": 42.75, "magnetic_order": "none", "formation_energy_with_spin_orbit_eV_per_atom": -1.755, "band_gap_with_spin_orbit_eV": 1.7, "least_direct_gap_with_spin_orbit_eV": 2.13, "dimensions_of_bonding": 3, "is_polar": false, "nearest_neighbours_Å": {"La–Te": 3.25, "Cs–Te": 3.81}, "neighbours": {"Cs": "6 Te at 3.81 Å [CsTe₆ trigonal prism]", "La": "6 Te at 3.25 Å [LaTe₆ octahedron, angles 87 to 93°]", "Te": "3 La at 3.25 Å and 3 Cs at 3.81 Å"}, "lowest_mixture_of_other_formulas": [{"formula": "La2Te3", "space_group": "Pnma", "share_of_atoms": 0.625, "formation_energy_eV_per_atom": -1.885, "structure_is_by_analogy": true}, {"formula": "Cs2Te", "space_group": "Pnma", "share_of_atoms": 0.375, "formation_energy_eV_per_atom": -1.257, "structure_is_from": "the Materials Project"}], "energy_above_that_mixture_meV_per_atom": -111}, "structure": {"cell": {"a": 4.722, "c": 17.712}, "sites": [["Cs", "2c", "1/3", "2/3", 0.25], ["La", "2a", 0, 0, 0], ["Te", "4f", "1/3", "2/3", 0.5995]], "relaxed_in": "r²SCAN+rVV10", "before_relaxation": {"source": "a calculated one from the Alexandria database", "space_group": "P6_3/mmc", "cell": {"a": 4.767, "c": 17.842}, "sites": [["Cs", "2c", "1/3", "2/3", 0.25], ["La", "2a", 0, 0, 0], ["Te", "4f", "1/3", "2/3", 0.5981]]}}, "notes_on_the_results": {"notes": ["Through its 6 Te, La shares edges with 6 La. That count leaves out Cs.", "Another structure of this formula, one built by analogy with a form of CsNdTe₂, in space group R-3m, lies 1 meV per atom above the crystal, which counts as a tie, and has nearly the same volume.", "No moments survive from a start with parallel spins.", "The band gap is indirect, from Γ to M. The least direct gap lies at M."], "on_the_method": {"known_error": "On compounds with a large volume per atom in our tests, it missed measured formation enthalpies by 0.06 eV per atom and volumes by 1.7% on average. Its competing phases and elements may have used any of our builds. Put on one zero, their energies agreed within 0.13 meV per atom in nine of ten, but about one magnetic run in fifty ended in another state."}}, "run_times": {"relaxation_and_ground_state": ["The learned potential PET-MAD, first guess at the structure, which DFT may not use (8 atoms): 12 s on 4 vCPUs (AMD EPYC).", "r²SCAN+rVV10 single point, 2 runs (8 atoms, 50 k-points): 10 s and 14 s (spin-polarised) on 4 vCPUs (Intel Xeon).", "r²SCAN+rVV10 relaxation (8 atoms, 50 k-points, 6 steps): 18 s on 4 vCPUs (Intel Xeon).", "r²SCAN+rVV10 relaxation (8 atoms, 192 k-points, 4 steps): 10 s on 16 vCPUs (Intel Xeon).", "r²SCAN+rVV10 single point with band energies, 3 runs (8 atoms, 50 k-points): from 12 s (bands at 19 k-points) to 24 s (bands at 44 k-points) on 4 vCPUs (Intel Xeon), summing to 48 s.", "r²SCAN+rVV10+SOC single point with band energies, 2 runs (8 atoms, 50 k-points): 12 s (bands at 9 k-points) and 13 s (with a search for the band edges over many further k-points) on 16 vCPUs (Intel Xeon).", "Together these used 16 vCPU-minutes."]}}